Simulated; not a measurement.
{"material": "amorphous Dy₀.₈Mg₀.₂O₁.₄ on InP", "family": "amorphous insulators on silicon, germanium and other cubic channels", "design": {"channel": "InP", "host": "Dy", "guest": "Mg", "share": 0.2, "nitrogen": 0}, "what": "one cell of amorphous Dy₀.₈Mg₀.₂O₁.₄", "formula": "Dy32Mg8O56", "method": "Quenched from the melt with the learned potential PET-MAD, which also gave the vibrations, and relaxed with its cell in r²SCAN (our DFT code). The gap with vibrations is from one snapshot, so its difference from the gap at rest is noisy. A gap is at Γ. It passes over one filled level for every 20 anions, and up to as many empty ones that are spread over fewer than ten atoms. The optical permittivity is from r²SCAN in VASP.", "check_against_measurements": {"summary": "This method failed its check, against internal photoemission from one group on 12 channels and photoemission from seven groups on silicon. Between channels, a change in the insulator's conduction edge over the channel's valence edge was 0.68 eV off (root mean square), where 0.5 was allowed and predicting no change gives 0.70. A change of insulator was 0.69 eV off for electrons, against 0.64, and 0.87 for holes, against 0.92. Without silica, both were about twice as far off as predicting no change. Against internal photoemission, the conduction edges of insulators other than silica lay 0.5 eV too low on silicon, on average, and 0.5 eV too high on germanium. Barriers for holes were 0.7 eV too high on average, and Al₂O₃'s and HfO₂'s on silicon 0.9 to 2.3 eV too high. Nine of the alloy channels weren't compared, SiGe among them. The channel's gap, which the barrier for electrons subtracts, is unchecked, as are the density, the permittivity and the bonds.", "properties": {}}, "known_limit": "Where our DFT code holds a lanthanide's 4f shell in the core, it uses pslibrary's PAW files with an added f projector. That projector was set by agreement with VASP, so a repeat in VASP isn't wholly independent.", "caveats": ["The learned potential treated Dy as Y. DFT has Dy with its 4f shell in the core, so the edges leave out any 4f levels.", "By our own rule, a cell is partly crystallised if its cations' strongest Bragg peak is over half a perfect crystal's. Glassy ones have 0.15 to 0.4 of it, and some lie between.", "The hybrid's gaps of these glasses can miss those of real films by about 2 eV either way. Silica's is 9.9 eV against a measured 8.9 (Afanas'ev and Stesmans, 2000)."], "quench_ps": 14.7, "partly_crystallised": false, "density_g_cm3": 7.755, "optical_permittivity_zz": 3.772, "gap_ev": {"r2scan": 4.037, "hse06": 5.014, "dielectric_dependent_pbe0": 5.885, "dielectric_dependent_pbe0_with_vibrations": 5.64}, "cations": {"Dy": {"anions_around": 6.406, "median_bond_angstrom": 2.293}, "Mg": {"anions_around": 4.5, "median_bond_angstrom": 1.992}}, "largest_force_left_ev_angstrom": 0.017, "structure_from_learned_potential": {"lattice_angstrom": [[11.08, 0.0, 0.0], [0.0, 11.08, 0.0], [0.0, 0.0, 11.08]], "sites_fractional": [["Dy", 0.9993, 0.5681, 0.6836], ["O", 0.8334, 0.8115, 0.1814], ["Dy", 0.1999, 0.8082, 0.4205], ["O", 0.1231, 0.5348, 0.2581], ["O", 0.5058, 0.7634, 0.7175], ["O", 0.9514, 0.0568, 0.059], ["Dy", 0.76, 0.1284, 0.3961], ["Dy", 0.7593, 0.7454, 0.7494], ["Dy", 0.5475, 0.918, 0.861], ["Dy", 0.7189, 0.3843, 0.1785], ["Dy", 0.5626, 0.9159, 0.5595], ["Dy", 0.0174, 0.8762, 0.6627], ["Dy", 0.0972, 0.0261, 0.9191], ["O", 0.898, 0.1505, 0.5528], ["O", 0.7197, 0.5372, 0.034], ["O", 0.1454, 0.1886, 0.6237], ["Mg", 0.4733, 0.4083, 0.0192], ["O", 0.3627, 0.2885, 0.7098], ["Dy", 0.5404, 0.2195, 0.682], ["O", 0.1212, 0.8443, 0.0507], ["O", 0.1274, 0.9623, 0.5283], ["O", 0.461, 0.9933, 0.2148], ["O", 0.8505, 0.5717, 0.327], ["O", 0.6342, 0.0296, 0.0135], ["Mg", 0.8095, 0.6898, 0.0504], ["O", 0.0891, 0.2329, 0.9049], ["Dy", 0.0057, 0.9223, 0.1999], ["Mg", 0.9861, 0.6457, 0.2333], ["O", 0.8431, 0.3002, 0.3129], ["Dy", 0.7211, 0.4201, 0.8691], ["O", 0.1369, 0.719, 0.6131], ["O", 0.6155, 0.3093, 0.0281], ["O", 0.5828, 0.728, 0.1903], ["O", 0.9175, 0.4333, 0.829], ["O", 0.1297, 0.4228, 0.7064], ["Dy", 0.4771, 0.6139, 0.3134], ["O", 0.7231, 0.2245, 0.7855], ["O", 0.3723, 0.1729, 0.4814], ["O", 0.9795, 0.6158, 0.0586], ["Mg", 0.9372, 0.1972, 0.1798], ["Dy", 0.0664, 0.1266, 0.445], ["O", 0.2709, 0.0543, 0.0174], ["Mg", 0.7841, 0.0829, 0.6736], ["O", 0.7205, 0.5538, 0.7101], ["Dy", 0.0066, 0.4131, 0.005], ["O", 0.6069, 0.4594, 0.3211], ["O", 0.9197, 0.4522, 0.5477], ["Dy", 0.998, 0.2634, 0.7218], ["O", 0.3733, 0.9133, 0.4939], ["O", 0.6902, 0.7761, 0.9383], ["Dy", 0.2337, 0.6086, 0.1052], ["O", 0.3341, 0.5533, 0.6758], ["O", 0.2068, 0.6386, 0.8947], ["O", 0.0155, 0.7809, 0.3434], ["O", 0.3573, 0.4578, 0.3991], ["O", 0.3076, 0.7315, 0.2596], ["O", 0.5765, 0.3821, 0.5635], ["Dy", 0.2602, 0.3632, 0.5631], ["O", 0.417, 0.808, 0.9694], ["O", 0.8528, 0.2908, 0.0478], ["O", 0.6199, 0.2021, 0.262], ["O", 0.1867, 0.9202, 0.7725], ["Dy", 0.8, 0.1253, 0.9477], ["O", 0.5091, 0.501, 0.8666], ["Dy", 0.3112, 0.896, 0.1234], ["Dy", 0.5433, 0.657, 0.0064], ["Dy", 0.2255, 0.2375, 0.0646], ["O", 0.421, 0.5418, 0.1219], ["Dy", 0.2896, 0.7376, 0.7516], ["Mg", 0.3577, 0.0406, 0.3571], ["O", 0.6909, 0.9254, 0.3827], ["Dy", 0.6453, 0.9056, 0.1858], ["O", 0.9299, 0.0694, 0.3072], ["Dy", 0.4988, 0.1616, 0.0991], ["Dy", 0.9874, 0.4201, 0.3627], ["Mg", 0.0584, 0.7224, 0.9406], ["O", 0.3842, 0.2767, 0.9611], ["Dy", 0.5229, 0.5685, 0.6628], ["O", 0.9484, 0.7361, 0.8092], ["O", 0.4658, 0.0311, 0.7208], ["O", 0.0737, 0.3035, 0.1815], ["O", 0.3586, 0.2636, 0.22], ["O", 0.6175, 0.6619, 0.4823], ["O", 0.1975, 0.9776, 0.2883], ["Dy", 0.4881, 0.3058, 0.3791], ["O", 0.6409, 0.1076, 0.5519], ["O", 0.8683, 0.7652, 0.5797], ["O", 0.2043, 0.4351, 0.0188], ["Dy", 0.2867, 0.054, 0.6364], ["Dy", 0.2901, 0.4276, 0.8341], ["Dy", 0.7289, 0.4906, 0.4877], ["O", 0.1384, 0.3121, 0.4162], ["Mg", 0.2335, 0.3866, 0.2843], ["O", 0.9289, 0.0542, 0.7927], ["O", 0.6986, 0.9304, 0.7185], ["Dy", 0.81, 0.7614, 0.3938]]}, "structure_after_r2scan": {"lattice_angstrom": [[11.131, 0.015, 0.075], [0.015, 10.986, -0.089], [0.075, -0.089, 11.016]], "sites_fractional": [["Dy", 0.9999, 0.5654, 0.6842], ["O", 0.8343, 0.8116, 0.1833], ["Dy", 0.196, 0.804, 0.4214], ["O", 0.1261, 0.5407, 0.2579], ["O", 0.5038, 0.7627, 0.7181], ["O", 0.9478, 0.052, 0.0567], ["Dy", 0.7608, 0.13, 0.3982], ["Dy", 0.762, 0.7467, 0.749], ["Dy", 0.5439, 0.9166, 0.8616], ["Dy", 0.7181, 0.3872, 0.1786], ["Dy", 0.5621, 0.9135, 0.5618], ["Dy", 0.0171, 0.8794, 0.6633], ["Dy", 0.0979, 0.027, 0.9207], ["O", 0.8995, 0.1487, 0.552], ["O", 0.7197, 0.5375, 0.0345], ["O", 0.1443, 0.191, 0.6191], ["Mg", 0.4706, 0.4074, 0.0191], ["O", 0.3577, 0.2781, 0.7074], ["Dy", 0.5415, 0.2189, 0.6883], ["O", 0.124, 0.8389, 0.0546], ["O", 0.1298, 0.9631, 0.5298], ["O", 0.4599, 0.9943, 0.2152], ["O", 0.8492, 0.5699, 0.3217], ["O", 0.6323, 0.0295, 0.0124], ["Mg", 0.8091, 0.6895, 0.0515], ["O", 0.0922, 0.2325, 0.9043], ["Dy", 0.0049, 0.9215, 0.201], ["Mg", 0.985, 0.6467, 0.2315], ["O", 0.8387, 0.3033, 0.3152], ["Dy", 0.7229, 0.4189, 0.8697], ["O", 0.1372, 0.7167, 0.611], ["O", 0.6138, 0.3112, 0.0295], ["O", 0.5848, 0.7285, 0.1913], ["O", 0.918, 0.4319, 0.8271], ["O", 0.1298, 0.422, 0.7085], ["Dy", 0.4771, 0.6169, 0.3156], ["O", 0.7248, 0.2238, 0.7863], ["O", 0.3696, 0.1711, 0.478], ["O", 0.9779, 0.6137, 0.0565], ["Mg", 0.9319, 0.1965, 0.1767], ["Dy", 0.0713, 0.1253, 0.4406], ["O", 0.2663, 0.0543, 0.0211], ["Mg", 0.7838, 0.0815, 0.6723], ["O", 0.7224, 0.5532, 0.7094], ["Dy", 0.0074, 0.4113, 0.0036], ["O", 0.6049, 0.4615, 0.3227], ["O", 0.9217, 0.4554, 0.5433], ["Dy", 0.9967, 0.2599, 0.7217], ["O", 0.3737, 0.9086, 0.4969], ["O", 0.6901, 0.7766, 0.9397], ["Dy", 0.2354, 0.6144, 0.1025], ["O", 0.3362, 0.5479, 0.6763], ["O", 0.206, 0.6377, 0.8914], ["O", 0.0135, 0.7819, 0.345], ["O", 0.3611, 0.4629, 0.4042], ["O", 0.3091, 0.7346, 0.2606], ["O", 0.578, 0.3785, 0.5635], ["Dy", 0.2598, 0.3629, 0.563], ["O", 0.4166, 0.8055, 0.9736], ["O", 0.8505, 0.2889, 0.0427], ["O", 0.6209, 0.2016, 0.2613], ["O", 0.187, 0.9202, 0.7723], ["Dy", 0.7983, 0.1198, 0.9448], ["O", 0.5107, 0.4978, 0.865], ["Dy", 0.3102, 0.8969, 0.1257], ["Dy", 0.5448, 0.6564, 0.0073], ["Dy", 0.2262, 0.2399, 0.0693], ["O", 0.4204, 0.5435, 0.1243], ["Dy", 0.2882, 0.7358, 0.7469], ["Mg", 0.3589, 0.0326, 0.3613], ["O", 0.6889, 0.928, 0.3816], ["Dy", 0.6451, 0.9079, 0.1854], ["O", 0.9298, 0.072, 0.3064], ["Dy", 0.4991, 0.1632, 0.0997], ["Dy", 0.9898, 0.4191, 0.3566], ["Mg", 0.0575, 0.7207, 0.9402], ["O", 0.3843, 0.2733, 0.9584], ["Dy", 0.5254, 0.5662, 0.6635], ["O", 0.9493, 0.7379, 0.8086], ["O", 0.466, 0.0303, 0.7208], ["O", 0.0654, 0.3058, 0.1777], ["O", 0.362, 0.2737, 0.2175], ["O", 0.6224, 0.665, 0.4844], ["O", 0.1949, 0.9795, 0.2918], ["Dy", 0.4889, 0.3054, 0.381], ["O", 0.6405, 0.1063, 0.5553], ["O", 0.8668, 0.7747, 0.5782], ["O", 0.2056, 0.4363, 0.0209], ["Dy", 0.2873, 0.0576, 0.6377], ["Dy", 0.2891, 0.4235, 0.8334], ["Dy", 0.7315, 0.4888, 0.4856], ["O", 0.1427, 0.3147, 0.4114], ["Mg", 0.2422, 0.3988, 0.2876], ["O", 0.9315, 0.0529, 0.7898], ["O", 0.6962, 0.9322, 0.7243], ["Dy", 0.8059, 0.762, 0.3928]]}, "run_times": ["r²SCAN and HSE06 on the channel's crystal in our DFT code (8 atoms): 28 s on 16 vCPUs (AMD EPYC).", "melt, quench and vibrations of the glass with PET-MAD, 6 runs (96 atoms): 2,315 to 2,962 s each on 4 vCPUs (AMD EPYC).", "r²SCAN relaxation of the glass in our DFT code, 6 runs (96 atoms): 80 to 726 s each on 16 vCPUs (AMD EPYC, Intel Xeon).", "levels of the glass in our DFT code, once with HSE06 and twice with dielectric-dependent PBE0, 6 runs (96 atoms): 178 to 301 s each on 16 vCPUs (AMD EPYC, Intel Xeon).", "melt and quench of the insulator on the channel with PET-MAD, 10 runs (244 atoms): 719 to 1,445 s each on 16 vCPUs (AMD EPYC, Intel Xeon).", "r²SCAN relaxation of the stack in our DFT code, 10 runs (244 atoms): 234 to 783 s each on 16 vCPUs (AMD EPYC, Intel Xeon)."]}